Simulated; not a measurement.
{"formula": "Ba2CdB6O12", "space_group": "R-3", "property": "lattice thermal conductivity", "of": {"temperature_K": 300}, "method": {"name": "the phonons' Boltzmann equation with three-phonon, four-phonon and isotope scattering, and wave-like tunnelling between branches, on forces from r²SCAN", "program": "The DFT code, and phono3py 4.13, with our own scripts for the force constants, the four-phonon rates and the isotopes' scattering", "known_error": "In our test of r²SCAN near 300 K on 44 crystals that are bonded in three dimensions, it lay typically 13% above single crystals' measured values and 50% above polycrystals', and one in ten was off by a factor of 2. Our first tests had four-phonon rates from the quartic constants alone. With this record's method, on r²SCAN's or r²SCAN+rVV10's forces from the DFT code, 68 crystals' conductivities near 300 K lay a median of 12% above their measured values, and missed them by a factor of 1.3 on average. Most of those have no molecular ion."}, "notes": ["The crystal is taken as perfectly ordered, and any mixing of its elements on one kind of site, as in a solid solution, would usually lower the conductivity, and greatly if their masses differ widely.", "The conductivity is a mean over directions, for the perfect lattice as it is at 0 K, whether or not that survives to this temperature.", "The force constants were fitted to the forces in 68 randomly displaced supercells, with Born charges found by perturbation theory with r²SCAN.", "The strongest bonds set the cubic forces' share, which says little of a loosely held atom.", "The carriers' medians are weighted by the heat that each mode carries, and that of the free path needn't be the product of the other two. These medians follow whichever modes still carry the heat, so more scattering can raise them.", "Branches are counted from the lowest at each wavevector.", "The phonons' mesh has 225 wavevectors, and a listed mode's share of the heat is that of all its equivalent wavevectors together. The modes nearest Γ also stand for the longer waves that the mesh misses, so their shares, and those of the lowest frequencies, depend on the mesh.", "Tunnelling between branches is in the conductivity, and is left out of the shares of the heat and of the medians.", "An element's sites are numbered in the order in which the structure lists them.", "Wavevectors q are in the reciprocal axes of the conventional cell.", "The remaining notes are on the crystal's structure and ground state.", "The gap in r²SCAN is typically 20 to 30% too narrow, by our tests."], "values": {"conductivity_W_per_m_K": null, "conductivity_by_axis_W_per_m_K": {"a": null, "b": null, "c": 2.2}, "isotopically_pure_conductivity_W_per_m_K": null, "conductivity_in_100_nm_grains_W_per_m_K": 2.0, "conductivity_by_axis_within_one_100_nm_grain_W_per_m_K": {"a": null, "b": null, "c": 1.5}, "frequency_below_which_heat_is_carried_in_100_nm_grains_cm-1": {"50%": 61, "90%": 127}, "percent_of_heat_by_the_lowest_three_branches_in_100_nm_grains": 76, "lattice_thermal_diffusivity_mm2_per_s": null, "isochoric_heat_capacity_MJ_per_m3_K": 2.06, "heat_carriers": null, "frequency_below_which_heat_is_carried_cm-1": {"50%": 53, "90%": 109}, "percent_of_heat_by_frequency_cm-1": {"0 to 40": 34, "40 to 60": 21, "60 to 80": 28, "80 to 100": 4, "100 to 120": 4, "120 to 140": 1, "140 to 160": 1, "160 to 180": 1, "over 180": 5}, "percent_of_heat_by_branch": {"1": 24, "2": 30, "3": 27, "4": 3, "5": 2, "6": 1, "7 to 63": 13}, "modes_that_carry_the_most_heat": [{"branch": 3, "at": "q = (1/5, 0, 0)", "equivalent_wavevectors": 6, "frequency_cm-1": 65, "speed_km_per_s": 5.5, "lifetime_ps": 7.0, "percent_of_heat": 7.7}, {"branch": 2, "at": "q = (1/5, 0, 0)", "equivalent_wavevectors": 6, "frequency_cm-1": 38, "speed_km_per_s": 3.3, "lifetime_ps": 17, "percent_of_heat": 6.8}, {"branch": 3, "at": "q = (0, 0, 1/3)", "equivalent_wavevectors": 2, "frequency_cm-1": 25, "speed_km_per_s": 3.8, "lifetime_ps": 65, "percent_of_heat": 6.4}, {"branch": 3, "at": "q = (1/5, 0, 1/3)", "equivalent_wavevectors": 6, "frequency_cm-1": 64, "speed_km_per_s": 5.2, "lifetime_ps": 5.8, "percent_of_heat": 4.6}, {"branch": 2, "at": "q = (1/5, 0, 1/3)", "equivalent_wavevectors": 6, "frequency_cm-1": 42, "speed_km_per_s": 3.2, "lifetime_ps": 15, "percent_of_heat": 4.5}, {"branch": 2, "at": "q = (0, 1/5, 1/3)", "equivalent_wavevectors": 6, "frequency_cm-1": 37, "speed_km_per_s": 3.2, "lifetime_ps": 15, "percent_of_heat": 4.4}, {"branch": 3, "at": "q = (0, 1/5, 1/3)", "equivalent_wavevectors": 6, "frequency_cm-1": 67, "speed_km_per_s": 4.9, "lifetime_ps": 5.5, "percent_of_heat": 3.8}, {"branch": 1, "at": "q = (0, 1/5, 1/3)", "equivalent_wavevectors": 6, "frequency_cm-1": 28, "speed_km_per_s": 2.6, "lifetime_ps": 18, "percent_of_heat": 3.5}], "heat_capacity_weighted_anharmonic_linewidth_percent_of_frequency": 2.6, "cubic_forces_at_classical_thermal_displacements_percent_of_harmonic": 13, "four_phonon_percent_of_heat_carrying_phonons_scattering": null, "tunnelling_percent_of_conductivity": null}, "structure": {"cell": {"a": 7.161, "c": 17.268}, "sites": [["Ba", "6c", 0, 0, 0.2092], ["Cd", "3a", 0, 0, 0], ["B", "18f", 0.0478, 0.2187, 0.5861], ["O", "18f", 0.0008, 0.2488, 0.9141], ["O", "18f", 0.0455, 0.211, 0.4119]], "relaxed_in": "r²SCAN", "starting_structure": "a calculated one from the Materials Project"}, "ground_state": {"method": "r²SCAN", "program": "dft", "energy_above_hull_meV_per_atom": 0, "magnetic_order": "none"}, "notes_on_the_results": {"notes": ["The isotopes' scattering is by Tamura's formula, with each atom's density of modes from our own sum over 15,873 wavevectors, in place of phono3py's widths.", "The four-phonon rates are our own sum of the golden rule. Beside the quartic constants, their amplitude has the cubic ones in second order, which cancel much of the quartic term where stiff bonds swing.", "Resonances, which the three-phonon rates already count, are subtracted from the four-phonon ones, and a rate that then falls below zero is set to zero.", "The values along a and b aren't settled, since in the relaxation-time approximation they change by 37% between a coarser mesh of phonons and this one.", "The bulk crystal's mean conductivity isn't settled, since in the relaxation-time approximation it changes by 21% between a coarser mesh of phonons and this one. That goes for the figures that rest on it too, and the value in grains and the shares of the heat are only rough.", "The conductivity along c may not be converged, since the mesh of phonons has no more wavevectors along c than the coarser one that checks it.", "The conductivity would be 7% higher without four-phonon scattering, and unchanged in the relaxation-time approximation.", "Our own correction for the longest sound waves, which phono3py's mesh samples poorly, gives 17% of the conductivity.", "The grains' walls are taken to scatter every phonon. The conductivity in grains includes 0.24 W/(m K) of tunnelling, which was calculated again with the walls' scattering added to the modes' widths. The values by axis within one grain include tunnelling.", "Tunnelling isn't calculated again for the mean values without four-phonon scattering and with one isotope of each element, but is held at 0.25 W/(m K).", "By the fitted force constants, the lowest optical mode at Γ is 90 cm⁻¹, moving the atoms mostly along c, with 97% of its kinetic energy on Ba; and the lowest mode of the waves that double the cell, at q = (1/2, 0, 1/2), is 43 cm⁻¹, moving the atoms mostly along c, with 53% of its kinetic energy on Ba, 24% on O (13% on O1 and 11% on O2) and 18% on Cd. A mode can be low because its atoms are heavy, so these shares needn't show which atom is held most loosely.", "A separate calculation of its harmonic spectrum, by frozen waves, found no imaginary mode at its own wavevectors."]}, "run_times": {"this_property": ["Drawing of randomly displaced supercells: 2 s on 4 vCPUs (AMD EPYC).", "r²SCAN single point, 50 runs: from 7 s (84 atoms, 4 k-points) to 18 s (105 atoms, 4 k-points) on 16 vCPUs (AMD EPYC), summing to 9.1 min.", "r²SCAN single point, 22 runs: from 14 s to 18 s (both of those: 63 atoms, 4 k-points) on 4 vCPUs (AMD EPYC), summing to 5.7 min.", "r²SCAN DFPT permittivity and Born charges with their ground state (21 atoms, 50 k-points, further k-points of its own for the field's response): 7 s on 16 vCPUs (AMD EPYC).", "phono3py and our own script, phonon Boltzmann transport with three-phonon scattering and randomly sampled four-phonon processes, after a fit of force constants to given forces (21 atoms, 225 three-phonon q-points): 14 min on 16 vCPUs (Intel Xeon).", "Together these used 6.6 vCPU-hours."]}}